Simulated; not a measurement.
{"formula": "LuNiC2", "space_group": "Amm2", "property": "relaxed structure and ground state", "method": {"name": "BLYP", "program": "dft", "in_general": "The crystal is relaxed with density functional theory in a plane-wave PAW code, using BLYP, a GGA functional, with spin. DFT starts from a learned potential's guess (PET-MAD or PET-OMat) where that lies near the starting structure, and from the starting structure too where the guess goes far. A few collinear magnetic orders are tried wherever a moment survives, and the relaxation keeps the starting symmetry unless such an order lowers it. All this is at 0 K, for perfectly ordered crystals, without zero-point energy, spin–orbit coupling, a Hubbard U or long-range dispersion forces."}, "values": {"volume_Å3_per_atom": 12.15, "density_g_per_cm3": 8.8, "formation_energy_eV_per_atom": -0.287, "band_gap_eV": 0.0, "magnetic_order": "none"}, "structure": {"cell": {"a": 3.554, "b": 4.523, "c": 6.047}, "sites": [["Lu", "2a", 0, 0, 0], ["Ni", "2b", 0.5, 0, 0.3865], ["C", "4e", 0.5, 0.151, 0.6992]], "relaxed_in": "BLYP", "starting_structure": "a calculated one from the Materials Project", "before_relaxation": {"space_group": "Amm2", "cell": {"a": 3.448, "b": 4.457, "c": 5.914}, "sites": [["Lu", "2a", 0, 0, 0], ["Ni", "2b", 0.5, 0, 0.3907], ["C", "4e", 0.5, 0.1541, 0.7007]]}}, "notes_on_the_results": {"notes": ["Relaxed LuNiC₂: space group Amm2, 4 atoms in the primitive cell, 12.15 Å³ per atom, 8.80 g/cm³", "Neighbours: Lu has 8 C (4 at 2.63 and 4 at 2.66 Å) and 6 Ni (2 at 2.94 and 4 at 2.96 Å). Ni has 4 C (2 at 1.94 and 2 at 2.01 Å) and 6 Lu (2 at 2.94 and 4 at 2.96 Å). C has 1 C at 1.37 Å, 2 Ni at 1.94 and 2.01 Å and 4 Lu (2 at 2.63 and 2 at 2.66 Å). The shortest Lu–Lu distance is 3.55 Å and Ni–Ni 3.55 Å.", "Formation energy: −0.287 eV per atom, from hcp Lu (space group P6_3/mmc), ferromagnetic fcc Ni (space group Fm-3m) and graphite (space group P6_3/mmc).", "Magnetism: no moments. No lower state came from starting with parallel spins.", "Band gap (BLYP): none, so it is a metal. The density of states at the Fermi level, averaged over about 0.1 eV, is 0.27 per eV per atom."]}, "run_times": {"this_calculation": ["BLYP single point, 4 runs (4 atoms): from 5 s (192 k-points, spin-polarised) to 14 s (640 k-points, spin-polarised, light settings) on 4 vCPUs, summing to 40 s.", "BLYP relaxation (4 atoms, 900 k-points, 7 steps): 20 s on 4 vCPUs (Intel Xeon).", "BLYP relaxation (4 atoms, 4,320 k-points, 5 steps): 10 s on 16 vCPUs (AMD EPYC).", "BLYP single point with band energies (4 atoms, 972 k-points, bands at 672 k-points): 15 s on 4 vCPUs (Intel Xeon).", "Together these used 7.7 vCPU-minutes."]}}